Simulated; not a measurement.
{"material": "NbB on InGaP₂(110)", "family": "metallic compounds on III–V and II–VI semiconductors", "design": {"semiconductor": "InGaP2", "face": "(110)", "contact": "NbB"}, "name": "NbB on InGaP₂(110)", "semiconductor": "InGaP2", "semiconductor_face": "(110)", "contact": "NbB", "contact_structure": "relaxed from COD 1511254", "contact_space_group": "Cmcm", "spin": "none, so any magnetic order is left out", "terminating_element": null, "segregated_element": null, "method": "Periodic cells of alternating semiconductor and contact, each with two interfaces and its own orientation of the contact, which takes the strain. The learned potential PET-MAD chose each cell's endings and arrangement. Our DFT code then relaxed all but the semiconductor's middle in r²SCAN (PAW, 480 eV). A barrier joins r²SCAN's Fermi level to the bulk's HSE06 band edges through the electrostatic potential in that middle, with spin–orbit coupling in the valence edge. It and the interface energy are means of the cell's two interfaces. The interface energy is against the bulk semiconductor and the strained contact, whose strain energy is the learned potential's, at the chemical potentials given, which are in the middle of any range that is left free, and against the pure element for any added atoms. That with no reservoir has each cell at the potentials that favour it least, of those that the two crystals allow with the difference between the two mixed elements held as given. A relaxation has settled once its forces are under 0.12 eV/Å and the next step promises under 0.03 eV, or once they are under 0.35 eV/Å and two steps have gained under 0.03 eV.", "check_against_measurements": {"summary": "This method failed its comparison with measurements on such contacts. Against 47 published barriers of cleanly laid contacts on III–V crystals, nearly all pure metals and two on an antimony-covered face, it was 0.30 eV off (root mean square), and 0.19 eV too low on average. The difference between two contacts on one crystal was 0.22 eV off, which is worse than the 0.17 eV of predicting none, though the difference between two semiconductors under one metal did beat that. These compounds, the ordered alloys and interface energies are unchecked. So these values are this method's, and aren't known to be a real contact's.", "properties": {}}, "notes": ["every interface is clean and at 0 K; the search lets the outer 3 to 4 Å of each crystal mix, which for a reactive metal can take up most or all of the contact, as that may be only 11 Å thick", "the search is short and can miss the lowest arrangement, and the barriers have no image lowering or band bending", "the k-mesh is shifted to leave out the zone's centre, so states at a band's very edge aren't sampled; a negative barrier means that the Fermi level lies in the band, and its size is rough", "VASP supplied the band edges' small steps from the k-mesh to the true extrema, and the spin–orbit shift", "the two mixed elements' chemical potentials differ as the energies of formation of InP and GaP do, or as nearly as the contact allows", "InGaP₂ is an ordered crystal, which stands for the alloy with equal parts"], "caution": "Some of these results are doubtful; see the notes after them.", "electron_barrier_eV": 0.84, "hole_barrier_eV": 0.89, "hse06_band_gap_eV": 1.73, "interface_energy_J_per_m2": 1.08, "interface_energy_with_no_reservoir_J_per_m2": 1.97, "values_are": "means over the cells", "cells_without_a_result": 0, "barrier_standard_error_eV": 0.08, "barrier_standard_error_is": "from the 0.14 eV by which such a contact's cells usually scatter", "chemical_potentials_against_the_elements_eV": {"In": -0.35, "Ga": -0.64, "P": -0.35, "Nb": -0.85, "B": -0.85}, "cells": [{"contact_face": "(110)", "contact_strains_percent": [3.6, -0.5], "area_angstrom2": 45.7, "formula": "B24Ga13In12Nb31P29", "electron_barrier_eV": 0.73, "hole_barrier_eV": 1.0, "interface_energy_J_per_m2": 1.21, "rough_electron_barriers_at_the_semiconductors_upper_and_lower_faces_from_the_field_in_its_middle_eV": [0.85, 0.61], "k_mesh": [6, 4, 1], "largest_force_eV_per_angstrom": 0.049, "relaxation_settled": true, "thickest_mixed_layer_angstrom": 0.7, "contact_atoms": 55, "contact_atoms_over_3.6_angstrom_from_the_semiconductors": 37, "structure_from_the_learned_potential": {"lattice_angstrom": [[0.0, 5.714, 0.0], [-8.004, 0.0, 0.0], [-0.841, -2.333, 41.07]], "species": ["Nb", "Nb", "Nb", "B", "B", "B", "B", "B", "B", "Nb", "Nb", "Nb", "Nb", "Nb", "Nb", "P", "P", "P", "Nb", "P", "Ga", "P", "In", "In", "P", "Ga", "P", "Ga", "P", "P", "In", "P", "In", "Ga", "P", "Ga", "P", "P", "In", "P", "In", "Ga", "P", "Ga", "P", "P", "In", "P", "In", "Ga", "P", "Ga", "P", "P", "P", "In", "In", "Ga", "Ga", "P", "P", "P", "In", "P", "In", "Ga", "P", "Ga", "P", "P", "Nb", "Nb", "Nb", "Nb", "Nb", "Nb", "B", "B", "B", "B", "B", "B", "Nb", "Nb", "Nb", "Nb", "Nb", "Nb", "B", "B", "B", "B", "B", "B", "Nb", "Nb", "Nb", "Nb", "Nb", "Nb", "B", "B", "B", "B", "B", "B", "Nb", "Nb", "Nb"], "cartesian_positions_angstrom": [[-6.578, 0.042, -15.139], [-1.261, 3.854, -15.132], [-3.915, 1.942, -15.11], [-5.191, 3.786, -14.231], [-7.878, 1.867, -14.233], [-2.542, 5.716, -14.219], [-0.651, 0.126, -13.876], [-3.313, 3.942, -13.852], [-5.979, 2.031, -13.844], [-7.299, 3.877, -13.096], [-4.587, 5.741, -13.006], [-1.9, 1.98, -12.962], [-7.223, 0.964, -12.116], [-1.939, 4.863, -12.076], [-4.596, 2.881, -12.066], [-6.095, 4.681, -11.105], [-2.513, 2.933, -10.6], [-1.196, 0.964, -10.579], [-7.954, 3.167, -10.351], [-5.67, 1.619, -10.145], [-3.904, 5.496, -10.122], [-7.977, 4.489, -8.079], [-5.99, 2.912, -7.926], [-1.976, 2.969, -7.894], [-3.996, 4.462, -7.961], [-4.002, 0.0, -6.003], [-6.003, 1.308, -6.003], [0.0, 0.0, -6.003], [-2.001, 1.308, -6.003], [-4.002, 4.406, -4.002], [-6.003, 2.857, -4.002], [0.0, 4.406, -4.002], [-2.001, 2.857, -4.002], [-4.002, 0.0, -2.001], [-6.003, 1.308, -2.001], [0.0, 0.0, -2.001], [-2.001, 1.308, -2.001], [-4.002, 4.406, 0.0], [-6.003, 2.857, 0.0], [0.0, 4.406, 0.0], [-2.001, 2.857, 0.0], [-4.002, 0.0, 2.001], [-6.003, 1.308, 2.001], [0.0, 0.0, 2.001], [-2.001, 1.308, 2.001], [-4.002, 4.406, 4.002], [-6.003, 2.857, 4.002], [0.0, 4.406, 4.002], [-2.001, 2.857, 4.002], [-4.002, 0.0, 6.003], [-6.003, 1.308, 6.003], [0.0, 0.0, 6.003], [-2.001, 1.308, 6.003], [-3.99, 4.388, 7.975], [-0.023, 4.404, 8.01], [-6.017, 2.871, 7.991], [-1.999, 2.827, 8.025], [-4.004, 5.719, 9.93], [-0.005, 5.695, 10.013], [-6.014, 1.267, 9.963], [-2.003, 1.305, 10.074], [-4.091, 4.421, 11.896], [-6.055, 2.821, 11.924], [-7.998, 4.429, 12.028], [-2.064, 2.909, 12.081], [-4.62, 5.335, 14.005], [-6.136, 1.618, 14.218], [-7.236, 5.064, 14.277], [-2.278, 1.455, 14.289], [-1.467, 3.533, 14.881], [-0.132, 1.556, 15.838], [-5.448, 3.454, 15.898], [-2.739, 5.368, 15.929], [-5.425, 0.602, 16.7], [-2.802, 2.491, 16.77], [-0.067, 4.376, 16.782], [-6.713, 2.406, 17.604], [-1.355, 0.503, 17.623], [-4.047, 4.313, 17.627], [-7.47, 0.663, 17.961], [-4.835, 2.541, 17.981], [-2.141, 4.452, 18.026], [-0.778, 2.492, 18.879], [-3.45, 0.592, 18.877], [-6.109, 4.405, 18.878], [-3.425, 3.424, 19.797], [-0.749, 5.333, 19.794], [-6.093, 1.518, 19.783], [-2.042, 1.453, 20.697], [-7.377, 3.357, 20.695], [-4.712, 5.265, 20.696], [-0.154, 1.609, 21.062], [-5.492, 3.511, 21.063], [-2.821, 5.417, 21.065], [-6.779, 5.355, 21.967], [-4.113, 1.546, 21.967], [-1.444, 3.45, 21.966], [-4.089, 4.373, 22.861], [-1.422, 0.565, 22.863], [-6.756, 2.469, 22.863], [-2.713, 2.408, 23.76], [-0.043, 4.308, 23.758], [-5.375, 0.5, 23.765], [-0.823, 2.558, 24.127], [-6.153, 4.461, 24.13], [-3.493, 0.653, 24.131], [-7.439, 0.58, 25.032], [-4.778, 2.498, 25.052], [-2.111, 4.402, 25.04]]}, "structure_relaxed_in_r2scan": {"lattice_angstrom": [[0.0, 5.714, 0.0], [-8.004, 0.0, 0.0], [-0.846, -2.336, 41.076]], "species": ["Nb", "Nb", "Nb", "B", "B", "B", "B", "B", "B", "Nb", "Nb", "Nb", "Nb", "Nb", "Nb", "P", "P", "P", "Nb", "P", "Ga", "P", "In", "In", "P", "Ga", "P", "Ga", "P", "P", "In", "P", "In", "Ga", "P", "Ga", "P", "P", "In", "P", "In", "Ga", "P", "Ga", "P", "P", "In", "P", "In", "Ga", "P", "Ga", "P", "P", "P", "In", "In", "Ga", "Ga", "P", "P", "P", "In", "P", "In", "Ga", "P", "Ga", "P", "P", "Nb", "Nb", "Nb", "Nb", "Nb", "Nb", "B", "B", "B", "B", "B", "B", "Nb", "Nb", "Nb", "Nb", "Nb", "Nb", "B", "B", "B", "B", "B", "B", "Nb", "Nb", "Nb", "Nb", "Nb", "Nb", "B", "B", "B", "B", "B", "B", "Nb", "Nb", "Nb"], "cartesian_positions_angstrom": [[-6.564, 0.054, -15.14], [-1.249, 3.867, -15.137], [-3.898, 1.96, -15.114], [-5.175, 3.788, -14.25], [-7.863, 1.886, -14.253], [-2.515, 5.731, -14.242], [-0.636, 0.14, -13.891], [-3.313, 3.958, -13.867], [-5.976, 2.051, -13.863], [-7.283, 3.892, -13.104], [-4.575, 5.776, -13.037], [-1.901, 1.994, -12.97], [-7.217, 0.97, -12.12], [-1.931, 4.871, -12.106], [-4.602, 2.921, -12.063], [-6.072, 4.725, -11.084], [-2.494, 2.938, -10.582], [-1.182, 0.971, -10.576], [-7.931, 3.192, -10.394], [-5.617, 1.57, -10.168], [-3.834, 5.454, -10.131], [-8.03, 4.477, -8.066], [-6.034, 2.887, -7.946], [-2.036, 2.98, -7.888], [-4.051, 4.467, -7.95], [-4.002, 0.0, -6.003], [-6.003, 1.308, -6.003], [0.0, 0.0, -6.003], [-2.001, 1.308, -6.003], [-4.002, 4.406, -4.002], [-6.003, 2.857, -4.002], [0.0, 4.406, -4.002], [-2.001, 2.857, -4.002], [-4.002, 0.0, -2.001], [-6.003, 1.308, -2.001], [0.0, 0.0, -2.001], [-2.001, 1.308, -2.001], [-4.002, 4.406, 0.0], [-6.003, 2.857, 0.0], [0.0, 4.406, 0.0], [-2.001, 2.857, 0.0], [-4.002, 0.0, 2.001], [-6.003, 1.308, 2.001], [0.0, 0.0, 2.001], [-2.001, 1.308, 2.001], [-4.002, 4.406, 4.002], [-6.003, 2.857, 4.002], [0.0, 4.406, 4.002], [-2.001, 2.857, 4.002], [-4.002, 0.0, 6.003], [-6.003, 1.308, 6.003], [0.0, 0.0, 6.003], [-2.001, 1.308, 6.003], [-4.011, 4.372, 7.959], [-0.031, 4.4, 8.007], [-6.038, 2.856, 8.008], [-2.006, 2.828, 8.026], [-4.03, 5.696, 9.919], [-0.031, 5.664, 10.038], [-6.042, 1.244, 9.964], [-2.029, 1.282, 10.042], [-4.134, 4.395, 11.862], [-6.11, 2.802, 11.924], [-8.055, 4.4, 12.065], [-2.12, 2.876, 12.03], [-4.572, 5.314, 14.005], [-6.151, 1.619, 14.243], [-7.144, 5.015, 14.303], [-2.264, 1.533, 14.3], [-1.481, 3.557, 14.925], [-0.118, 1.582, 15.861], [-5.389, 3.478, 15.92], [-2.716, 5.413, 15.935], [-5.42, 0.605, 16.793], [-2.776, 2.511, 16.833], [-0.062, 4.377, 16.827], [-6.691, 2.444, 17.639], [-1.329, 0.535, 17.659], [-4.016, 4.371, 17.66], [-7.469, 0.688, 18.001], [-4.828, 2.564, 18.03], [-2.145, 4.498, 18.064], [-0.762, 2.519, 18.909], [-3.433, 0.625, 18.91], [-6.094, 4.43, 18.908], [-3.419, 3.453, 19.834], [-0.737, 5.357, 19.825], [-6.088, 1.544, 19.823], [-2.03, 1.473, 20.71], [-7.364, 3.377, 20.71], [-4.701, 5.282, 20.711], [-0.146, 1.631, 21.092], [-5.486, 3.533, 21.089], [-2.814, 5.44, 21.091], [-6.763, 5.368, 21.971], [-4.102, 1.555, 21.973], [-1.434, 3.465, 21.973], [-4.078, 4.396, 22.886], [-1.413, 0.588, 22.89], [-6.746, 2.49, 22.884], [-2.696, 2.423, 23.763], [-0.031, 4.323, 23.76], [-5.363, 0.512, 23.768], [-0.815, 2.574, 24.141], [-6.143, 4.479, 24.146], [-3.486, 0.662, 24.145], [-7.432, 0.594, 25.019], [-4.764, 2.504, 25.037], [-2.097, 4.412, 25.022]]}}, {"contact_face": "(010)", "contact_strains_percent": [5.8, 3.4], "area_angstrom2": 68.6, "formula": "B36Ga20In18Nb48P43", "electron_barrier_eV": 0.94, "hole_barrier_eV": 0.79, "interface_energy_J_per_m2": 0.68, "rough_electron_barriers_at_the_semiconductors_upper_and_lower_faces_from_the_field_in_its_middle_eV": [0.75, 1.13], "depth_of_the_deepest_atom_whose_bonding_differs_from_the_bulks_angstrom": 3.8, "k_mesh": [4, 4, 1], "largest_force_eV_per_angstrom": 0.256, "relaxation_settled": true, "thickest_mixed_layer_angstrom": 0.0, "contact_atoms": 84, "contact_atoms_over_3.6_angstrom_from_the_semiconductors": 60, "structure_from_the_learned_potential": {"lattice_angstrom": [[4.002, 5.714, 0.0], [-8.004, 5.714, 0.0], [-2.887, 3.781, 41.989]], "species": ["B", "B", "B", "B", "B", "B", "Nb", "Nb", "Nb", "Nb", "Nb", "Nb", "Nb", "Nb", "Nb", "Nb", "Nb", "Nb", "P", "P", "P", "P", "P", "P", "Ga", "Ga", "Ga", "In", "In", "In", "P", "P", "P", "Ga", "P", "Ga", "P", "Ga", "P", "P", "In", "P", "In", "P", "In", "Ga", "P", "Ga", "P", "Ga", "P", "P", "In", "P", "In", "P", "In", "Ga", "P", "Ga", "P", "Ga", "P", "P", "In", "P", "In", "P", "In", "Ga", "P", "Ga", "P", "Ga", "P", "P", "P", "P", "In", "In", "In", "Ga", "Ga", "Ga", "P", "P", "P", "In", "P", "P", "In", "In", "Ga", "Ga", "P", "P", "P", "P", "P", "Nb", "Nb", "Nb", "Nb", "Nb", "Nb", "Nb", "Nb", "Nb", "Nb", "Nb", "Nb", "B", "B", "B", "B", "B", "B", "B", "B", "B", "B", "B", "B", "Nb", "Nb", "Nb", "Nb", "Nb", "Nb", "Nb", "Nb", "Nb", "Nb", "Nb", "Nb", "B", "B", "B", "B", "B", "B", "B", "B", "B", "B", "B", "B", "Nb", "Nb", "Nb", "Nb", "Nb", "Nb", "Nb", "Nb", "Nb", "Nb", "Nb", "Nb", "B", "B", "B", "B", "B", "B"], "cartesian_positions_angstrom": [[-6.877, 6.578, -14.727], [-2.21, 7.531, -14.723], [0.455, 5.622, -14.731], [-4.214, 4.669, -14.723], [-1.544, 2.768, -14.724], [-4.878, 9.43, -14.726], [0.79, 3.24, -14.044], [-4.538, 7.047, -14.023], [-1.889, 5.154, -14.026], [-2.545, 9.912, -14.024], [0.119, 8.002, -14.033], [2.796, 6.1, -14.035], [0.454, 5.62, -12.22], [-4.208, 4.666, -12.21], [-2.199, 7.548, -12.212], [-6.884, 6.586, -12.195], [-1.532, 2.773, -12.204], [-4.882, 9.42, -12.207], [-1.85, 5.129, -11.344], [0.791, 3.258, -11.392], [-2.535, 9.911, -11.38], [-4.568, 7.06, -11.346], [0.126, 8.004, -11.383], [2.764, 6.088, -11.349], [-3.373, 11.712, -9.516], [-3.151, 6.175, -9.506], [0.924, 6.306, -9.496], [-6.197, 8.433, -8.178], [-2.098, 8.434, -8.186], [-2.066, 2.792, -8.154], [-0.037, 4.492, -8.035], [-4.042, 4.461, -8.066], [-4.083, 10.064, -7.976], [-4.002, 5.714, -6.003], [-2.001, 7.021, -6.003], [4.002, 5.714, -6.003], [-6.003, 7.021, -6.003], [0.0, 5.714, -6.003], [2.001, 7.021, -6.003], [-4.002, 4.406, -4.002], [-2.001, 8.57, -4.002], [-4.002, 10.119, -4.002], [2.001, 2.857, -4.002], [0.0, 4.406, -4.002], [-2.001, 2.857, -4.002], [-4.002, 5.714, -2.001], [-2.001, 7.021, -2.001], [4.002, 5.714, -2.001], [-6.003, 7.021, -2.001], [0.0, 5.714, -2.001], [2.001, 7.021, -2.001], [-4.002, 4.406, 0.0], [-2.001, 8.57, 0.0], [-4.002, 10.119, 0.0], [2.001, 2.857, 0.0], [0.0, 4.406, 0.0], [-2.001, 2.857, 0.0], [-4.002, 5.714, 2.001], [-2.001, 7.021, 2.001], [4.002, 5.714, 2.001], [-6.003, 7.021, 2.001], [0.0, 5.714, 2.001], [2.001, 7.021, 2.001], [-4.002, 4.406, 4.002], [-2.001, 8.57, 4.002], [-4.002, 10.119, 4.002], [2.001, 2.857, 4.002], [0.0, 4.406, 4.002], [-2.001, 2.857, 4.002], [-4.002, 5.714, 6.003], [-2.001, 7.021, 6.003], [4.002, 5.714, 6.003], [-6.003, 7.021, 6.003], [0.0, 5.714, 6.003], [2.001, 7.021, 6.003], [-3.993, 4.383, 7.949], [-4.032, 10.148, 8.007], [0.02, 4.394, 8.003], [-2.032, 8.599, 7.991], [-1.982, 2.839, 8.013], [-5.982, 8.536, 8.044], [-3.948, 5.593, 9.976], [-3.964, 11.418, 10.022], [-0.067, 5.769, 9.934], [-2.049, 7.072, 10.011], [-5.946, 6.932, 10.039], [1.942, 7.074, 10.212], [-2.67, 3.684, 11.568], [-4.017, 10.133, 12.019], [-0.168, 4.468, 11.949], [-1.75, 8.535, 12.113], [-5.894, 8.295, 12.189], [2.062, 5.938, 12.485], [-0.69, 6.024, 13.81], [-2.764, 3.229, 14.24], [-5.397, 5.12, 14.291], [-0.098, 1.336, 14.32], [-3.456, 7.916, 14.359], [1.857, 4.195, 14.522], [-3.746, 10.359, 14.991], [-1.101, 8.434, 15.004], [-5.78, 7.495, 15.059], [1.623, 6.594, 15.117], [-3.121, 5.566, 15.126], [-0.452, 3.644, 15.152], [-0.764, 6.064, 16.885], [-2.755, 3.229, 16.926], [-5.428, 5.113, 16.924], [-0.096, 1.318, 16.946], [-3.419, 7.979, 16.944], [1.911, 4.171, 17.009], [-1.095, 8.448, 17.605], [-3.754, 10.357, 17.617], [-5.761, 7.493, 17.621], [-3.094, 5.599, 17.621], [-0.427, 3.693, 17.639], [1.568, 6.548, 17.633], [-1.759, 4.648, 18.676], [0.234, 7.496, 18.666], [-4.434, 6.544, 18.673], [-2.425, 9.407, 18.671], [0.904, 2.727, 18.699], [2.918, 5.604, 18.697], [-4.097, 4.164, 19.384], [-2.089, 7.025, 19.378], [-6.761, 6.068, 19.397], [-4.756, 8.926, 19.399], [-1.434, 2.263, 19.392], [0.568, 5.129, 19.394], [-1.764, 4.643, 21.21], [0.239, 7.504, 21.209], [-4.428, 6.547, 21.21], [-2.427, 9.405, 21.209], [0.907, 2.741, 21.215], [2.907, 5.596, 21.215], [-4.096, 4.166, 21.921], [-2.096, 7.023, 21.921], [-6.764, 6.071, 21.925], [-4.763, 8.928, 21.926], [-1.429, 2.262, 21.925], [0.572, 5.119, 21.926], [-2.762, 3.214, 22.965], [-0.761, 6.071, 22.964], [-5.43, 5.118, 22.965], [-3.428, 7.975, 22.964], [-0.094, 1.31, 22.968], [1.907, 4.166, 22.969], [-1.094, 8.451, 23.68], [-3.095, 5.595, 23.68], [-3.762, 10.357, 23.681], [-5.764, 7.499, 23.682], [1.573, 6.548, 23.682], [-0.428, 3.69, 23.682], [-2.763, 3.217, 25.502], [-0.76, 6.071, 25.5], [-5.43, 5.118, 25.501], [-3.431, 7.978, 25.5], [-0.095, 1.312, 25.502], [1.905, 4.168, 25.504], [-1.096, 8.452, 26.205], [-3.097, 5.594, 26.205], [-3.765, 10.355, 26.206], [-5.765, 7.5, 26.209], [1.572, 6.547, 26.212], [-0.43, 3.691, 26.211]]}, "structure_relaxed_in_r2scan": {"lattice_angstrom": [[4.002, 5.714, 0.0], [-8.004, 5.714, 0.0], [-2.898, 3.759, 42.008]], "species": ["B", "B", "B", "B", "B", "B", "Nb", "Nb", "Nb", "Nb", "Nb", "Nb", "Nb", "Nb", "Nb", "Nb", "Nb", "Nb", "P", "P", "P", "P", "P", "P", "Ga", "Ga", "Ga", "In", "In", "In", "P", "P", "P", "Ga", "P", "Ga", "P", "Ga", "P", "P", "In", "P", "In", "P", "In", "Ga", "P", "Ga", "P", "Ga", "P", "P", "In", "P", "In", "P", "In", "Ga", "P", "Ga", "P", "Ga", "P", "P", "In", "P", "In", "P", "In", "Ga", "P", "Ga", "P", "Ga", "P", "P", "P", "P", "In", "In", "In", "Ga", "Ga", "Ga", "P", "P", "P", "In", "P", "P", "In", "In", "Ga", "Ga", "P", "P", "P", "P", "P", "Nb", "Nb", "Nb", "Nb", "Nb", "Nb", "Nb", "Nb", "Nb", "Nb", "Nb", "Nb", "B", "B", "B", "B", "B", "B", "B", "B", "B", "B", "B", "B", "Nb", "Nb", "Nb", "Nb", "Nb", "Nb", "Nb", "Nb", "Nb", "Nb", "Nb", "Nb", "B", "B", "B", "B", "B", "B", "B", "B", "B", "B", "B", "B", "Nb", "Nb", "Nb", "Nb", "Nb", "Nb", "Nb", "Nb", "Nb", "Nb", "Nb", "Nb", "B", "B", "B", "B", "B", "B"], "cartesian_positions_angstrom": [[-6.861, 6.599, -14.721], [-2.19, 7.55, -14.713], [0.469, 5.641, -14.725], [-4.2, 4.692, -14.713], [-1.529, 2.791, -14.716], [-4.864, 9.454, -14.716], [0.804, 3.257, -14.04], [-4.519, 7.076, -14.031], [-1.877, 5.17, -14.025], [-2.524, 9.931, -14.037], [0.131, 8.019, -14.037], [2.814, 6.127, -14.036], [0.472, 5.657, -12.21], [-4.192, 4.679, -12.232], [-2.18, 7.586, -12.198], [-6.87, 6.595, -12.229], [-1.519, 2.793, -12.182], [-4.869, 9.442, -12.221], [-1.834, 5.166, -11.315], [0.816, 3.272, -11.358], [-2.526, 9.957, -11.345], [-4.555, 7.077, -11.325], [0.145, 8.029, -11.35], [2.789, 6.122, -11.309], [-3.351, 11.777, -9.486], [-3.145, 6.195, -9.497], [0.752, 6.148, -9.523], [-6.226, 8.442, -8.166], [-2.092, 8.476, -8.171], [-2.103, 2.692, -8.24], [-0.094, 4.446, -7.987], [-4.019, 4.461, -8.063], [-4.097, 10.063, -7.999], [-4.002, 5.714, -6.003], [-2.001, 7.021, -6.003], [4.002, 5.714, -6.003], [-6.003, 7.021, -6.003], [0.0, 5.714, -6.003], [2.001, 7.021, -6.003], [-4.002, 4.406, -4.002], [-2.001, 8.57, -4.002], [-4.002, 10.119, -4.002], [2.001, 2.857, -4.002], [0.0, 4.406, -4.002], [-2.001, 2.857, -4.002], [-4.002, 5.714, -2.001], [-2.001, 7.021, -2.001], [4.002, 5.714, -2.001], [-6.003, 7.021, -2.001], [0.0, 5.714, -2.001], [2.001, 7.021, -2.001], [-4.002, 4.406, 0.0], [-2.001, 8.57, 0.0], [-4.002, 10.119, 0.0], [2.001, 2.857, 0.0], [0.0, 4.406, 0.0], [-2.001, 2.857, 0.0], [-4.002, 5.714, 2.001], [-2.001, 7.021, 2.001], [4.002, 5.714, 2.001], [-6.003, 7.021, 2.001], [0.0, 5.714, 2.001], [2.001, 7.021, 2.001], [-4.002, 4.406, 4.002], [-2.001, 8.57, 4.002], [-4.002, 10.119, 4.002], [2.001, 2.857, 4.002], [0.0, 4.406, 4.002], [-2.001, 2.857, 4.002], [-4.002, 5.714, 6.003], [-2.001, 7.021, 6.003], [4.002, 5.714, 6.003], [-6.003, 7.021, 6.003], [0.0, 5.714, 6.003], [2.001, 7.021, 6.003], [-3.994, 4.372, 7.929], [-4.036, 10.123, 7.97], [0.008, 4.414, 8.044], [-2.024, 8.58, 8.004], [-1.982, 2.835, 8.021], [-6.006, 8.542, 8.037], [-3.952, 5.611, 9.941], [-3.975, 11.39, 9.964], [-0.05, 5.758, 10.037], [-2.047, 7.072, 10.041], [-5.963, 6.919, 9.997], [1.948, 7.1, 10.211], [-2.725, 3.699, 11.538], [-4.051, 10.096, 11.937], [-0.294, 4.437, 12.065], [-1.764, 8.592, 12.127], [-5.868, 8.161, 12.211], [2.247, 6.022, 12.539], [-0.736, 6.066, 13.825], [-2.761, 3.23, 14.239], [-5.422, 5.116, 14.312], [-0.074, 1.324, 14.333], [-3.414, 7.919, 14.38], [1.869, 4.22, 14.51], [-3.753, 10.349, 15.091], [-1.095, 8.454, 15.035], [-5.766, 7.516, 15.052], [1.621, 6.591, 15.123], [-3.143, 5.569, 15.152], [-0.435, 3.67, 15.111], [-0.768, 6.049, 16.927], [-2.757, 3.23, 16.943], [-5.428, 5.115, 16.942], [-0.1, 1.308, 16.951], [-3.404, 7.982, 16.962], [1.912, 4.177, 17.012], [-1.092, 8.456, 17.608], [-3.754, 10.358, 17.639], [-5.759, 7.495, 17.624], [-3.094, 5.596, 17.628], [-0.425, 3.686, 17.629], [1.578, 6.552, 17.636], [-1.755, 4.637, 18.691], [0.239, 7.502, 18.68], [-4.431, 6.55, 18.693], [-2.422, 9.404, 18.696], [0.907, 2.728, 18.705], [2.913, 5.606, 18.713], [-4.091, 4.165, 19.403], [-2.087, 7.02, 19.4], [-6.755, 6.072, 19.413], [-4.759, 8.92, 19.421], [-1.429, 2.267, 19.411], [0.568, 5.124, 19.412], [-1.76, 4.643, 21.222], [0.242, 7.502, 21.222], [-4.426, 6.548, 21.222], [-2.424, 9.404, 21.225], [0.909, 2.741, 21.227], [2.909, 5.596, 21.226], [-4.093, 4.168, 21.94], [-2.093, 7.024, 21.936], [-6.759, 6.071, 21.942], [-4.76, 8.928, 21.943], [-1.426, 2.264, 21.942], [0.578, 5.12, 21.941], [-2.759, 3.215, 22.984], [-0.759, 6.072, 22.979], [-5.428, 5.119, 22.983], [-3.425, 7.975, 22.983], [-0.09, 1.31, 22.985], [1.909, 4.167, 22.986], [-1.092, 8.451, 23.699], [-3.093, 5.597, 23.703], [-3.759, 10.357, 23.701], [-5.76, 7.498, 23.701], [1.578, 6.548, 23.702], [-0.422, 3.692, 23.702], [-2.761, 3.212, 25.517], [-0.756, 6.073, 25.509], [-5.427, 5.122, 25.514], [-3.427, 7.976, 25.511], [-0.093, 1.312, 25.512], [1.909, 4.168, 25.517], [-1.093, 8.456, 26.222], [-3.096, 5.598, 26.221], [-3.76, 10.352, 26.229], [-5.756, 7.5, 26.227], [1.578, 6.547, 26.224], [-0.426, 3.695, 26.222]]}}, {"contact_face": "(010)", "contact_strains_percent": [-0.5, -2.2], "area_angstrom2": 91.5, "formula": "B54Ga25In28Nb54P53", "electron_barrier_eV": 0.86, "hole_barrier_eV": 0.87, "interface_energy_J_per_m2": 1.35, "k_mesh": [4, 4, 1], "largest_force_eV_per_angstrom": 0.048, "relaxation_settled": true, "thickest_mixed_layer_angstrom": 0.0, "contact_atoms": 108, "contact_atoms_over_3.6_angstrom_from_the_semiconductors": 59, "structure_from_the_learned_potential": {"lattice_angstrom": [[8.004, 5.714, 0.0], [-8.004, 5.714, 0.0], [0.535, 4.929, 39.769]], "species": ["Nb", "Nb", "Nb", "Nb", "Nb", "Nb", "Nb", "Nb", "Nb", "B", "B", "B", "B", "B", "B", "B", "B", "B", "B", "B", "B", "B", "B", "B", "B", "B", "B", "Nb", "Nb", "Nb", "Nb", "Nb", "Nb", "Nb", "Nb", "Nb", "P", "P", "P", "P", "P", "In", "In", "In", "In", "P", "P", "P", "Ga", "P", "Ga", "Ga", "Ga", "In", "In", "In", "In", "P", "P", "P", "P", "Ga", "P", "Ga", "P", "Ga", "P", "Ga", "P", "P", "In", "P", "In", "P", "In", "P", "In", "Ga", "P", "Ga", "P", "Ga", "P", "Ga", "P", "P", "In", "P", "In", "P", "In", "P", "In", "Ga", "P", "Ga", "P", "Ga", "P", "Ga", "P", "P", "In", "P", "In", "P", "In", "P", "In", "Ga", "P", "Ga", "P", "Ga", "P", "Ga", "P", "P", "P", "P", "P", "In", "In", "In", "In", "Ga", "Ga", "P", "Ga", "P", "Ga", "P", "P", "In", "In", "In", "In", "Ga", "P", "P", "P", "P", "Nb", "Nb", "Nb", "Nb", "Nb", "Nb", "Nb", "Nb", "Nb", "B", "B", "B", "B", "B", "B", "B", "B", "B", "B", "B", "B", "B", "B", "B", "B", "B", "B", "Nb", "Nb", "Nb", "Nb", "Nb", "Nb", "Nb", "Nb", "Nb", "Nb", "Nb", "Nb", "Nb", "Nb", "Nb", "Nb", "Nb", "Nb", "B", "B", "B", "B", "B", "B", "B", "B", "B", "B", "B", "B", "B", "B", "B", "B", "B", "B", "Nb", "Nb", "Nb", "Nb", "Nb", "Nb", "Nb", "Nb", "Nb"], "cartesian_positions_angstrom": [[1.016, 6.275, -16.782], [3.673, 8.178, -16.769], [-3.43, 6.904, -16.778], [-0.766, 8.804, -16.775], [5.452, 5.644, -16.767], [-1.651, 4.364, -16.776], [-6.103, 5.004, -16.759], [2.786, 3.744, -16.751], [0.118, 1.832, -16.747], [-0.318, 11.029, -15.993], [-3.87, 4.68, -15.998], [-1.206, 6.591, -16.007], [-2.998, 9.129, -15.994], [-5.658, 7.222, -15.992], [1.444, 8.497, -15.987], [0.568, 4.053, -15.984], [3.227, 5.956, -15.974], [-2.105, 2.158, -15.976], [2.328, 7.228, -15.088], [-0.309, 5.327, -15.121], [-4.748, 5.955, -15.081], [6.788, 6.585, -15.075], [-2.097, 7.84, -15.079], [1.457, 2.787, -15.056], [-2.992, 3.428, -15.055], [0.561, 9.756, -15.051], [4.118, 4.706, -15.034], [-1.67, 10.068, -14.242], [-4.328, 8.157, -14.211], [-2.482, 5.632, -14.202], [-6.97, 6.285, -14.178], [2.779, 9.441, -14.189], [4.548, 6.939, -14.19], [0.129, 7.502, -14.165], [-0.744, 3.133, -14.134], [1.832, 5.037, -14.131], [-4.698, 5.922, -13.013], [6.745, 6.544, -13.008], [1.508, 2.765, -12.947], [2.358, 7.275, -12.918], [-0.37, 5.329, -12.617], [-2.048, 8.015, -12.163], [4.038, 4.536, -12.102], [0.525, 9.691, -11.996], [-3.02, 3.401, -11.69], [2.015, 7.115, -10.195], [-5.922, 7.069, -10.22], [6.016, 7.081, -10.079], [0.023, 5.792, -10.081], [-2.062, 6.946, -9.915], [0.12, 11.472, -9.939], [-4.042, 5.564, -9.954], [3.992, 5.814, -9.816], [2.009, 2.771, -8.109], [1.982, 8.534, -8.063], [-1.946, 2.861, -8.02], [-2.008, 8.611, -7.995], [0.053, 4.423, -8.082], [0.008, 10.138, -7.977], [3.973, 4.403, -7.946], [-4.004, 4.348, -7.928], [-4.002, 5.714, -6.003], [2.001, 7.021, -6.003], [8.004, 5.714, -6.003], [-2.001, 7.021, -6.003], [0.0, 5.714, -6.003], [6.003, 7.021, -6.003], [4.002, 5.714, -6.003], [-6.003, 7.021, -6.003], [-4.002, 4.406, -4.002], [2.001, 8.57, -4.002], [0.0, 10.119, -4.002], [-2.001, 8.57, -4.002], [0.0, 4.406, -4.002], [-2.001, 2.857, -4.002], [4.002, 4.406, -4.002], [2.001, 2.857, -4.002], [-4.002, 5.714, -2.001], [2.001, 7.021, -2.001], [8.004, 5.714, -2.001], [-2.001, 7.021, -2.001], [0.0, 5.714, -2.001], [6.003, 7.021, -2.001], [4.002, 5.714, -2.001], [-6.003, 7.021, -2.001], [-4.002, 4.406, 0.0], [2.001, 8.57, 0.0], [0.0, 10.119, 0.0], [-2.001, 8.57, 0.0], [0.0, 4.406, 0.0], [-2.001, 2.857, 0.0], [4.002, 4.406, 0.0], [2.001, 2.857, 0.0], [-4.002, 5.714, 2.001], [2.001, 7.021, 2.001], [8.004, 5.714, 2.001], [-2.001, 7.021, 2.001], [0.0, 5.714, 2.001], [6.003, 7.021, 2.001], [4.002, 5.714, 2.001], [-6.003, 7.021, 2.001], [-4.002, 4.406, 4.002], [2.001, 8.57, 4.002], [0.0, 10.119, 4.002], [-2.001, 8.57, 4.002], [0.0, 4.406, 4.002], [-2.001, 2.857, 4.002], [4.002, 4.406, 4.002], [2.001, 2.857, 4.002], [-4.002, 5.714, 6.003], [2.001, 7.021, 6.003], [8.004, 5.714, 6.003], [-2.001, 7.021, 6.003], [0.0, 5.714, 6.003], [6.003, 7.021, 6.003], [4.002, 5.714, 6.003], [-6.003, 7.021, 6.003], [3.997, 4.366, 7.937], [-0.006, 4.4, 7.948], [0.002, 10.102, 7.973], [-4.0, 4.451, 8.075], [-2.019, 2.865, 8.01], [2.032, 8.568, 8.014], [1.982, 2.836, 8.044], [-1.994, 8.521, 8.081], [0.012, 5.755, 9.873], [4.012, 5.622, 9.929], [6.012, 6.941, 9.965], [0.073, 11.252, 10.067], [2.014, 7.058, 10.055], [-3.993, 5.783, 10.101], [-6.04, 7.036, 10.12], [-1.979, 7.067, 10.194], [1.062, 9.008, 11.728], [4.56, 3.777, 11.904], [0.206, 4.305, 12.054], [-2.385, 2.621, 12.074], [2.076, 2.137, 12.354], [-4.239, 5.087, 12.517], [-1.554, 7.108, 12.903], [7.342, 5.814, 12.975], [2.873, 6.425, 13.005], [-2.08, 4.87, 14.104], [-3.801, 7.338, 14.104], [-6.384, 5.495, 14.121], [0.648, 6.786, 14.146], [3.34, 8.692, 14.128], [-1.138, 9.294, 14.143], [5.11, 6.116, 14.185], [-0.207, 2.309, 14.184], [2.415, 4.219, 14.188], [0.202, 4.556, 14.999], [1.108, 8.989, 15.016], [4.648, 3.896, 15.014], [1.982, 1.98, 15.034], [-2.456, 2.624, 15.033], [7.35, 5.811, 15.048], [2.878, 6.44, 15.061], [-1.588, 7.065, 15.048], [-4.224, 5.173, 15.093], [-0.685, 5.802, 15.939], [-2.472, 8.343, 15.941], [0.227, 10.248, 15.946], [-3.342, 3.896, 15.96], [-5.123, 6.44, 15.961], [1.986, 7.721, 15.955], [1.096, 3.269, 15.959], [6.438, 7.076, 15.967], [3.772, 5.163, 15.974], [-1.125, 3.593, 16.73], [5.999, 4.848, 16.73], [-0.24, 8.026, 16.726], [3.323, 2.936, 16.733], [1.537, 5.491, 16.734], [4.21, 7.395, 16.738], [2.437, 9.931, 16.746], [0.664, 1.037, 16.742], [-2.899, 6.122, 16.747], [1.1, 3.269, 18.588], [6.436, 7.077, 18.587], [3.768, 5.171, 18.587], [-0.677, 5.808, 18.592], [-3.345, 3.901, 18.597], [1.988, 7.71, 18.59], [-2.456, 8.346, 18.59], [-5.124, 6.44, 18.598], [0.212, 10.248, 18.587], [-1.122, 3.584, 19.366], [4.212, 7.392, 19.368], [1.546, 5.49, 19.37], [-2.9, 6.124, 19.369], [2.435, 9.931, 19.368], [-0.234, 8.027, 19.366], [3.323, 2.95, 19.366], [0.656, 1.046, 19.363], [5.992, 4.853, 19.361], [-0.234, 2.316, 20.369], [5.102, 6.123, 20.368], [2.435, 4.22, 20.373], [-2.011, 4.854, 20.375], [3.324, 8.661, 20.376], [0.656, 6.758, 20.376], [-3.791, 7.395, 20.374], [-6.459, 5.488, 20.371], [-1.122, 9.297, 20.368], [-2.457, 2.633, 21.149], [2.878, 6.442, 21.154], [0.211, 4.537, 21.152], [-4.235, 5.172, 21.148], [1.102, 8.979, 21.146], [-1.568, 7.076, 21.151], [1.99, 1.999, 21.144], [7.326, 5.804, 21.137], [4.658, 3.901, 21.147]]}, "structure_relaxed_in_r2scan": {"lattice_angstrom": [[8.004, 5.714, 0.0], [-8.004, 5.714, 0.0], [0.633, 4.866, 39.649]], "species": ["Nb", "Nb", "Nb", "Nb", "Nb", "Nb", "Nb", "Nb", "Nb", "B", "B", "B", "B", "B", "B", "B", "B", "B", "B", "B", "B", "B", "B", "B", "B", "B", "B", "Nb", "Nb", "Nb", "Nb", "Nb", "Nb", "Nb", "Nb", "Nb", "P", "P", "P", "P", "P", "In", "In", "In", "In", "P", "P", "P", "Ga", "P", "Ga", "Ga", "Ga", "In", "In", "In", "In", "P", "P", "P", "P", "Ga", "P", "Ga", "P", "Ga", "P", "Ga", "P", "P", "In", "P", "In", "P", "In", "P", "In", "Ga", "P", "Ga", "P", "Ga", "P", "Ga", "P", "P", "In", "P", "In", "P", "In", "P", "In", "Ga", "P", "Ga", "P", "Ga", "P", "Ga", "P", "P", "In", "P", "In", "P", "In", "P", "In", "Ga", "P", "Ga", "P", "Ga", "P", "Ga", "P", "P", "P", "P", "P", "In", "In", "In", "In", "Ga", "Ga", "P", "Ga", "P", "Ga", "P", "P", "In", "In", "In", "In", "Ga", "P", "P", "P", "P", "Nb", "Nb", "Nb", "Nb", "Nb", "Nb", "Nb", "Nb", "Nb", "B", "B", "B", "B", "B", "B", "B", "B", "B", "B", "B", "B", "B", "B", "B", "B", "B", "B", "Nb", "Nb", "Nb", "Nb", "Nb", "Nb", "Nb", "Nb", "Nb", "Nb", "Nb", "Nb", "Nb", "Nb", "Nb", "Nb", "Nb", "Nb", "B", "B", "B", "B", "B", "B", "B", "B", "B", "B", "B", "B", "B", "B", "B", "B", "B", "B", "Nb", "Nb", "Nb", "Nb", "Nb", "Nb", "Nb", "Nb", "Nb"], "cartesian_positions_angstrom": [[0.944, 6.311, -16.759], [3.608, 8.21, -16.73], [-3.506, 6.942, -16.747], [-0.836, 8.845, -16.725], [5.382, 5.676, -16.724], [-1.731, 4.398, -16.731], [-6.174, 5.04, -16.734], [2.713, 3.784, -16.697], [0.043, 1.874, -16.718], [-0.379, 11.068, -15.945], [-3.949, 4.71, -15.959], [-1.281, 6.63, -15.973], [-3.063, 9.165, -15.921], [-5.736, 7.256, -15.956], [1.379, 8.538, -15.95], [0.491, 4.096, -15.937], [3.157, 5.994, -15.928], [-2.177, 2.193, -15.928], [2.245, 7.266, -15.055], [-0.373, 5.385, -15.076], [-4.825, 5.978, -15.035], [6.702, 6.619, -15.024], [-2.165, 7.871, -15.02], [1.377, 2.83, -14.987], [-3.072, 3.454, -15.003], [0.502, 9.796, -14.994], [4.057, 4.741, -14.972], [-1.715, 10.125, -14.191], [-4.416, 8.172, -14.188], [-2.575, 5.643, -14.194], [-7.046, 6.341, -14.146], [2.724, 9.455, -14.149], [4.446, 6.995, -14.128], [0.079, 7.525, -14.124], [-0.826, 3.168, -14.086], [1.751, 5.101, -14.087], [-4.769, 5.917, -12.93], [6.671, 6.602, -12.937], [1.455, 2.86, -12.843], [2.273, 7.32, -12.725], [-0.477, 5.334, -12.65], [-2.124, 8.006, -12.175], [3.99, 4.509, -12.074], [0.427, 9.687, -11.905], [-3.22, 3.393, -11.488], [2.002, 7.1, -10.277], [-5.931, 7.075, -10.171], [6.06, 7.045, -10.092], [-0.022, 5.747, -10.14], [-2.082, 6.954, -9.924], [0.138, 11.484, -9.872], [-4.083, 5.635, -9.849], [4.016, 5.812, -9.83], [1.991, 2.797, -8.087], [1.987, 8.533, -8.066], [-1.922, 2.836, -8.028], [-2.024, 8.61, -7.997], [0.042, 4.44, -8.085], [0.007, 10.106, -7.958], [3.96, 4.408, -7.949], [-3.987, 4.315, -7.904], [-4.002, 5.714, -6.003], [2.001, 7.021, -6.003], [8.004, 5.714, -6.003], [-2.001, 7.021, -6.003], [0.0, 5.714, -6.003], [6.003, 7.021, -6.003], [4.002, 5.714, -6.003], [-6.003, 7.021, -6.003], [-4.002, 4.406, -4.002], [2.001, 8.57, -4.002], [0.0, 10.119, -4.002], [-2.001, 8.57, -4.002], [0.0, 4.406, -4.002], [-2.001, 2.857, -4.002], [4.002, 4.406, -4.002], [2.001, 2.857, -4.002], [-4.002, 5.714, -2.001], [2.001, 7.021, -2.001], [8.004, 5.714, -2.001], [-2.001, 7.021, -2.001], [0.0, 5.714, -2.001], [6.003, 7.021, -2.001], [4.002, 5.714, -2.001], [-6.003, 7.021, -2.001], [-4.002, 4.406, 0.0], [2.001, 8.57, 0.0], [0.0, 10.119, 0.0], [-2.001, 8.57, 0.0], [0.0, 4.406, 0.0], [-2.001, 2.857, 0.0], [4.002, 4.406, 0.0], [2.001, 2.857, 0.0], [-4.002, 5.714, 2.001], [2.001, 7.021, 2.001], [8.004, 5.714, 2.001], [-2.001, 7.021, 2.001], [0.0, 5.714, 2.001], [6.003, 7.021, 2.001], [4.002, 5.714, 2.001], [-6.003, 7.021, 2.001], [-4.002, 4.406, 4.002], [2.001, 8.57, 4.002], [0.0, 10.119, 4.002], [-2.001, 8.57, 4.002], [0.0, 4.406, 4.002], [-2.001, 2.857, 4.002], [4.002, 4.406, 4.002], [2.001, 2.857, 4.002], [-4.002, 5.714, 6.003], [2.001, 7.021, 6.003], [8.004, 5.714, 6.003], [-2.001, 7.021, 6.003], [0.0, 5.714, 6.003], [6.003, 7.021, 6.003], [4.002, 5.714, 6.003], [-6.003, 7.021, 6.003], [4.014, 4.324, 7.912], [-0.002, 4.379, 7.929], [-0.0, 10.145, 8.029], [-4.012, 4.473, 8.063], [-2.046, 2.904, 7.964], [2.02, 8.583, 8.009], [1.988, 2.823, 8.047], [-1.949, 8.526, 8.084], [0.082, 5.715, 9.846], [4.025, 5.627, 9.859], [5.93, 7.039, 9.928], [-0.048, 11.384, 10.14], [2.06, 7.017, 10.012], [-4.011, 5.734, 10.133], [-6.04, 7.034, 10.124], [-1.934, 6.996, 10.258], [0.97, 9.01, 11.514], [4.499, 3.696, 11.745], [0.258, 4.284, 12.016], [-2.353, 2.676, 12.036], [2.031, 2.115, 12.338], [-4.263, 5.072, 12.535], [-1.529, 7.112, 12.676], [7.386, 5.746, 12.775], [2.897, 6.414, 12.907], [-2.038, 4.9, 14.018], [-3.758, 7.31, 14.022], [-6.4, 5.447, 14.075], [0.648, 6.763, 14.083], [3.341, 8.672, 14.052], [-1.083, 9.258, 14.045], [5.149, 6.085, 14.126], [-0.223, 2.252, 14.118], [2.478, 4.206, 14.118], [0.237, 4.529, 14.904], [1.124, 8.953, 14.922], [4.698, 3.877, 14.924], [2.002, 1.949, 14.944], [-2.45, 2.599, 14.943], [7.372, 5.786, 14.978], [2.902, 6.414, 14.972], [-1.568, 7.038, 14.976], [-4.189, 5.166, 14.995], [-0.656, 5.778, 15.871], [-2.434, 8.322, 15.863], [0.242, 10.22, 15.869], [-3.32, 3.88, 15.862], [-5.102, 6.416, 15.879], [2.01, 7.692, 15.876], [1.124, 3.241, 15.85], [6.454, 7.048, 15.896], [3.808, 5.141, 15.895], [-1.104, 3.568, 16.637], [6.025, 4.821, 16.672], [-0.208, 8.006, 16.654], [3.351, 2.912, 16.645], [1.564, 5.464, 16.667], [4.233, 7.373, 16.671], [2.458, 9.908, 16.654], [0.687, 1.017, 16.679], [-2.877, 6.102, 16.689], [1.123, 3.244, 18.506], [6.46, 7.055, 18.515], [3.793, 5.147, 18.511], [-0.652, 5.78, 18.518], [-3.32, 3.877, 18.518], [2.011, 7.683, 18.521], [-2.432, 8.318, 18.517], [-5.1, 6.415, 18.519], [0.237, 10.226, 18.519], [-1.096, 3.56, 19.288], [4.238, 7.37, 19.285], [1.571, 5.462, 19.288], [-2.877, 6.098, 19.289], [2.459, 9.908, 19.285], [-0.209, 8.002, 19.286], [3.348, 2.926, 19.283], [0.68, 1.023, 19.282], [6.016, 4.829, 19.282], [-0.209, 2.292, 20.296], [5.126, 6.099, 20.293], [2.457, 4.196, 20.294], [-1.986, 4.827, 20.303], [3.349, 8.639, 20.3], [0.68, 6.732, 20.301], [-3.767, 7.37, 20.296], [-6.434, 5.464, 20.289], [-1.1, 9.271, 20.295], [-2.434, 2.608, 21.076], [2.9, 6.417, 21.071], [0.234, 4.512, 21.074], [-4.212, 5.146, 21.062], [1.129, 8.952, 21.064], [-1.541, 7.049, 21.065], [2.015, 1.976, 21.058], [7.35, 5.781, 21.059], [4.681, 3.877, 21.064]]}}], "notes_on_the_results": {"notes": ["in cells 1 and 2 the two interfaces together are rich in the semiconductor's anions, as the search could choose among a face's endings and add atoms; a real contact with fewer to draw on could have another barrier", "the search could add or remove atoms at the chemical potentials given, as if from a reservoir, and the interface energy includes what that gained; had the two crystals been their only source, with pure elements left over or the alloy's proportions shifted, the same cells would give 1.97 J/m², or less if those elements reacted in turn"]}, "run_times": ["structure search with the learned potential PET-MAD, 6 runs (109 to 217 atoms): 582 to 1,191 s each on 16 vCPUs (AMD EPYC).", "r²SCAN relaxation in our DFT code, 3 runs (109 to 214 atoms): 116 to 747 s each on 16 vCPUs (AMD EPYC).", "r²SCAN single point in our DFT code (109 atoms): 390 s on 16 vCPUs (AMD EPYC).", "r²SCAN single point in our DFT code (165 atoms): 276 s on 16 vCPUs (AMD EPYC).", "r²SCAN single point in our DFT code (214 atoms): 305 s on 60 vCPUs (Intel Xeon)."]}